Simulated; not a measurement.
{"formula": "MgPt6Bi", "space_group": "P4/mmm", "property": "optical response and colour of a metal", "method": {"name": "r²SCAN", "program": "dft", "known_error": "In our tests on 21 metals, its reflectance near 633 nm missed the measured one by 4 percentage points in the median, but by 19 to 28 in copper, TiN and AuAl₂, and in an earlier test by 38 in VN."}, "notes": ["The spectrum is that of independent particles, without local fields or spin–orbit coupling. The free electrons' damping isn't calculated, but taken as 0.1 eV. The transitions between bands are smeared by 0.1 eV, and their lifetimes, which would smooth peaks and dips, are left out.", "A reflectance is a flat surface's at normal incidence, and the colour is that of its mirror reflection in daylight. They and ε are means over polarisations. The film is free-standing and has that mean ε, and the sunlight is AM1.5G. The sphere is far smaller than the wavelength, and a value for a range is a mean over photon energy.", "The lowest plasmon is taken as the first energy at which ε₁ rises through zero with an ε₂ under 2, or under 5 if that zero is sharp. The strongest peak of energy loss can lie far higher. Over 8 eV ε₁ often grazes zero, so the plasmon can be many eV wide, and another zero could have counted. Its energy hasn't been tested against measurement."], "structure": {"cell": {"a": 4.011, "c": 8.12}, "sites": [["Mg", "1a", 0, 0, 0], ["Pt", "1c", 0.5, 0.5, 0], ["Pt", "1d", 0.5, 0.5, 0.5], ["Pt", "4i", 0, 0.5, 0.2347], ["Bi", "1b", 0, 0, 0.5]], "relaxed_in": "r²SCAN", "starting_structure": "a calculated one from the Alexandria database"}, "values": {"unscreened_plasma_energy_of_free_electrons_eV": 3.3, "least_unscreened_plasma_energy_over_polarisations_eV": 3.24, "polarisation_of_plasmon_and_onset": "none, as they are those of the mean ε", "lowest_plasmon_eV": 21.37, "interband_onset_eV": null, "reflectance_percent": {"450 nm": 62, "550 nm": 61, "633 nm": 59, "650 nm": 60}, "permittivity_at_633_nm": {"ε1": 5.9, "ε2": 34}, "interband_ε2": {"0.5 eV": 27, "0.75 eV": 29, "1 eV": 36, "1.25 eV": 45, "1.5 eV": 39, "2 eV": 33, "3 eV": 21, "5 eV": 6.6}, "colour_CIELAB": {"L*": 82, "a*": 0, "b*": -1, "C*": 1}, "sunlight_absorbed_by_an_opaque_piece_percent": 39, "daylight_through_a_10_nm_film_percent": 13, "width_of_hyperbolic_range_eV": 0.0, "absorption_of_a_small_sphere_in_water_um2_per_um3": {"400 to 700 nm": 9.2, "700 to 1350 nm": 2.8}, "mean_interband_ε2_from_800_to_2500_nm": 36}, "ground_state": {"method": "r²SCAN", "program": "dft", "energy_above_hull_meV_per_atom": 43, "magnetic_order": "none"}, "notes_on_the_results": {"notes": ["The free electrons' plasma energy is 3.30 eV (3.3 across c and 3.2 along c). The mean ε₁ first rises through zero at 0.49 eV, but with an ε₂ of 36 that is too damped to count as a plasmon. The lowest zero that is sharp, or has little loss, is the plasmon at 21.37 eV.", "Up to 8 eV, the mean ε₂ of the transitions between bands has a local peak of 45 at 1.2 eV. It is already over 1 at 0.3 eV, the lowest energy that is looked at, so no onset is given. A clear window, in which it stays under 1 just above the plasmon, is looked for only where the plasmon lies under 5 eV.", "At 633 nm, depending on the polarisation, it reflects 60% across c and 57% along c, a contrast of 3 points.", "The absorption of a small sphere of it in water has no strong, clear peak between 0.5 and 5 eV, but rises to 76 μm² per μm³ by 5 eV. The sphere's plasmon needs ε₁ near −3.5 and a small ε₂.", "From 2.16 eV to 2.55 eV, ε₁ is negative for one polarisation and positive for another, and that is the widest of several such stretches. But to count as hyperbolic it has to be larger in size than ε₂ in both, and no such range is 0.05 eV wide. Within that stretch it comes nearest at 2.28 eV, where ε is −4.2 + 31i across c and 7.2 + 31i along c."]}, "run_times": {"this_property": ["r²SCAN single point with independent-particle optics (8 atoms, 486 k-points, 139 bands, k·p interpolation between the k-points): 97 s on 4 vCPUs (AMD EPYC)."]}}